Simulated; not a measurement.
{"material": "amorphous Sc₀.₉Si₀.₁O₁.₅₅ on Si₃Ge", "family": "amorphous insulators on silicon, germanium and other cubic channels", "design": {"channel": "Si3Ge", "host": "Sc", "guest": "Si", "share": 0.1, "nitrogen": 0}, "what": "one periodic stack of amorphous Sc₀.₉Si₀.₁O₁.₅₅ and Si₃Ge(001), with two interfaces", "formula": "Sc44Ge24O92Si69", "method": "A stack is periodic, with two abrupt interfaces on Si₃Ge(001), and has no native oxide, interlayer, hydrogen or fixed charge. The insulator has just enough extra anions to take the electrons of the faces' cut bonds. The channel is an unstrained, ordered cell of eight atoms, and not a random alloy. The insulator was melted and quenched between the faces by the learned potential PET-MAD, with every mass set to 25 u, under restraints that keep the channel whole, its back bonds free of anions, the anions apart and the film unpolarised. Then r²SCAN relaxed it for up to about eight steps at one k-point, with the channel's inner planes held, and lined up the two sides by the potentials at their atoms. The insulator's edges are medians over 6 cells of the glass alone, which PET-MAD quenched and r²SCAN relaxed. They are from PBE0 with 1/ε∞ of exact exchange, in one snapshot of PET-MAD's zero-point and 300 K vibrations. The channel's edges are HSE06's at r²SCAN's lattice, with the valence edge raised as spin–orbit coupling raises r²SCAN's. The code is our DFT code, but for the channel's lattice and spin–orbit shift and the glass's ε∞, which are VASP's.", "check_against_measurements": {"summary": "This method failed its check, against internal photoemission from one group on 12 channels and photoemission from seven groups on silicon. Between channels, a change in the insulator's conduction edge over the channel's valence edge was 0.68 eV off (root mean square), where 0.5 was allowed and predicting no change gives 0.70. A change of insulator was 0.69 eV off for electrons, against 0.64, and 0.87 for holes, against 0.92. Without silica, both were about twice as far off as predicting no change. Against internal photoemission, the conduction edges of insulators other than silica lay 0.5 eV too low on silicon, on average, and 0.5 eV too high on germanium. Barriers for holes were 0.7 eV too high on average, and Al₂O₃'s and HfO₂'s on silicon 0.9 to 2.3 eV too high. Nine of the alloy channels weren't compared, SiGe among them. The channel's gap, which the barrier for electrons subtracts, is unchecked, as are the density, the permittivity and the bonds.", "properties": {}}, "caveats": ["The potential feels no long-range field, and it sets where the ions near the interface end up, and so the interface's dipole. Melting eight pairs again in r²SCAN moved their mean barriers by up to 0.7 eV, and the standard errors leave that out.", "A stack has a gap if r²SCAN gives it over 0.3 eV at its one k-point. The others are averaged in, and the mean is unsound if they are the majority.", "By our own rule, a cell is partly crystallised if its cations' strongest Bragg peak is over half a perfect crystal's. Glassy ones have 0.15 to 0.4 of it, and some lie between.", "The hybrid's gaps of these glasses can miss those of real films by about 2 eV either way. Silica's is 9.9 eV against a measured 8.9 (Afanas'ev and Stesmans, 2000)."], "against_photoemission": "This very pair wasn't compared. In the check's Sc₂O₃ on Si, the insulator's conduction edge over the channel's valence edge is 0.33 eV below one group's measured value, and the barrier for holes is 0.51 eV above what follows from that group's gap of the insulator. This design may miss by another amount.", "this_stack": {"electron_barrier_ev": 2.897, "hole_barrier_ev": 2.355, "r2scan_gap_at_one_k_point_ev": 0.806}, "mean_of_all_stacks": {"electron_barrier_ev": 2.053, "hole_barrier_ev": 3.197, "percent_with_a_gap": 100.0}, "partly_crystallised": false, "strongest_bragg_peak_of_the_cations": 0.347, "mean_atom_of_the_channel_faces": {"bonds_to_insulator_anions": 1.938, "bonds_to_insulator_cations": 0.0, "bonds_along_the_face": 0.0, "share_with_under_four_bonds": 0.062}, "largest_force_left_ev_angstrom": 0.375, "quench_ps": 13.8, "structure_from_learned_potential": {"lattice_angstrom": [[10.99, 0.0, 0.0], [0.0, 10.99, 0.0], [0.0, 0.0, 31.071]], "sites_fractional": [["Si", 0.9739, 0.9778, 0.4283], ["Si", 0.2808, 0.2836, 0.4449], ["Si", 0.0297, 0.5332, 0.446], ["Si", 0.2493, 0.7226, 0.4416], ["Si", 0.5193, 0.0255, 0.4457], ["Si", 0.7296, 0.2269, 0.4476], ["Si", 0.4896, 0.4875, 0.4429], ["Si", 0.7839, 0.7694, 0.4467], ["Ge", 0.1259, 0.3781, 0.4025], ["Si", 0.3825, 0.1351, 0.4012], ["Ge", 0.1387, 0.8711, 0.399], ["Si", 0.3824, 0.6201, 0.396], ["Ge", 0.6286, 0.3711, 0.401], ["Si", 0.8687, 0.1353, 0.3974], ["Ge", 0.6238, 0.8696, 0.4048], ["Si", 0.8852, 0.6309, 0.4001], ["Si", 0.0024, 0.2541, 0.3553], ["Ge", 0.2577, 0.0086, 0.3551], ["Si", 0.0023, 0.7515, 0.3533], ["Ge", 0.2492, 0.4992, 0.3532], ["Si", 0.5028, 0.2526, 0.3539], ["Ge", 0.7463, 0.996, 0.3548], ["Si", 0.5028, 0.7517, 0.3549], ["Ge", 0.7547, 0.5025, 0.3562], ["Si", 0.1236, 0.1264, 0.3095], ["Si", 0.3764, 0.3736, 0.3095], ["Si", 0.1236, 0.6264, 0.3095], ["Si", 0.3764, 0.8736, 0.3095], ["Si", 0.6236, 0.1264, 0.3095], ["Si", 0.8764, 0.3736, 0.3095], ["Si", 0.6236, 0.6264, 0.3095], ["Si", 0.8764, 0.8736, 0.3095], ["Si", 0.9986, 0.0014, 0.2663], ["Si", 0.2514, 0.2486, 0.2663], ["Si", 0.9986, 0.5014, 0.2663], ["Si", 0.2514, 0.7486, 0.2663], ["Si", 0.4986, 0.0014, 0.2663], ["Si", 0.7514, 0.2486, 0.2663], ["Si", 0.4986, 0.5014, 0.2663], ["Si", 0.7514, 0.7486, 0.2663], ["Ge", 0.1236, 0.3736, 0.222], ["Si", 0.3764, 0.1264, 0.222], ["Ge", 0.1236, 0.8736, 0.222], ["Si", 0.3764, 0.6264, 0.222], ["Ge", 0.6236, 0.3736, 0.222], ["Si", 0.8764, 0.1264, 0.222], ["Ge", 0.6236, 0.8736, 0.222], ["Si", 0.8764, 0.6264, 0.222], ["Si", 0.9986, 0.2486, 0.1769], ["Ge", 0.2514, 0.0014, 0.1769], ["Si", 0.9986, 0.7486, 0.1769], ["Ge", 0.2514, 0.5014, 0.1769], ["Si", 0.4986, 0.2486, 0.1769], ["Ge", 0.7514, 0.0014, 0.1769], ["Si", 0.4986, 0.7486, 0.1769], ["Ge", 0.7514, 0.5014, 0.1769], ["Si", 0.1236, 0.1264, 0.1326], ["Si", 0.3764, 0.3736, 0.1326], ["Si", 0.1236, 0.6264, 0.1326], ["Si", 0.3764, 0.8736, 0.1326], ["Si", 0.6236, 0.1264, 0.1326], ["Si", 0.8764, 0.3736, 0.1326], ["Si", 0.6236, 0.6264, 0.1326], ["Si", 0.8764, 0.8736, 0.1326], ["Si", 0.9955, 0.0028, 0.0903], ["Si", 0.2547, 0.2475, 0.0908], ["Si", 0.9971, 0.5029, 0.0879], ["Si", 0.2539, 0.7473, 0.0891], ["Si", 0.5006, 0.0007, 0.087], ["Si", 0.7488, 0.2501, 0.0868], ["Si", 0.5052, 0.4961, 0.0886], ["Si", 0.7525, 0.7465, 0.0882], ["Ge", 0.1221, 0.3659, 0.0485], ["Si", 0.3866, 0.1403, 0.0437], ["Ge", 0.1231, 0.8765, 0.0481], ["Si", 0.3819, 0.6217, 0.0464], ["Ge", 0.629, 0.3759, 0.0384], ["Si", 0.8735, 0.1236, 0.044], ["Ge", 0.6159, 0.8597, 0.0429], ["Si", 0.8789, 0.6292, 0.0409], ["Si", 0.0066, 0.2407, 0.0023], ["Ge", 0.2291, 0.033, 0.0071], ["Si", 0.992, 0.7735, 0.0005], ["Ge", 0.266, 0.4775, 0.0053], ["Si", 0.4824, 0.2781, 0.9921], ["Ge", 0.7648, 0.9702, 0.9996], ["Si", 0.5076, 0.7203, 0.9961], ["Ge", 0.7391, 0.5253, 0.9898], ["O", 0.6575, 0.9519, 0.8634], ["Sc", 0.8586, 0.8917, 0.6123], ["O", 0.4094, 0.3407, 0.712], ["O", 0.7354, 0.9443, 0.7504], ["O", 0.7209, 0.1602, 0.6784], ["O", 0.1283, 0.3221, 0.7307], ["Sc", 0.2412, 0.3675, 0.6805], ["Sc", 0.3127, 0.0398, 0.5958], ["O", 0.8801, 0.9867, 0.895], ["O", 0.0435, 0.4493, 0.8761], ["O", 0.7339, 0.8864, 0.6636], ["O", 0.0256, 0.6376, 0.7054], ["O", 0.2741, 0.7044, 0.6113], ["O", 0.7692, 0.7156, 0.4946], ["O", 0.3009, 0.4481, 0.8726], ["O", 0.6136, 0.6299, 0.9785], ["Sc", 0.9209, 0.6575, 0.5366], ["O", 0.2801, 0.7508, 0.7891], ["Sc", 0.7313, 0.1635, 0.6138], ["Sc", 0.2311, 0.5351, 0.596], ["O", 0.9621, 0.8288, 0.5612], ["Sc", 0.1571, 0.3203, 0.8492], ["Si", 0.2221, 0.2969, 0.541], ["O", 0.6191, 0.4467, 0.6811], ["Sc", 0.1478, 0.0992, 0.9156], ["O", 0.558, 0.7744, 0.7756], ["O", 0.6997, 0.7281, 0.5897], ["O", 0.7819, 0.5054, 0.9352], ["O", 0.1703, 0.5238, 0.8052], ["O", 0.7232, 0.0005, 0.5837], ["O", 0.9306, 0.0435, 0.6407], ["O", 0.9325, 0.3196, 0.9686], ["O", 0.5167, 0.6812, 0.6685], ["O", 0.5306, 0.2396, 0.9442], ["O", 0.0128, 0.7796, 0.6431], ["Sc", 0.5969, 0.8761, 0.5918], ["O", 0.4487, 0.8865, 0.7067], ["Sc", 0.4546, 0.3628, 0.5876], ["Sc", 0.3274, 0.9124, 0.7529], ["Si", 0.7518, 0.9172, 0.9015], ["O", 0.5686, 0.6608, 0.8524], ["Sc", 0.1316, 0.8379, 0.8251], ["O", 0.1379, 0.634, 0.4565], ["Sc", 0.8749, 0.8145, 0.7776], ["O", 0.9763, 0.1504, 0.7229], ["Sc", 0.987, 0.58, 0.6437], ["O", 0.8535, 0.2788, 0.5888], ["O", 0.9706, 0.8865, 0.7173], ["Si", 0.0515, 0.7819, 0.6945], ["Sc", 0.1773, 0.6285, 0.7509], ["O", 0.804, 0.6818, 0.8196], ["O", 0.1128, 0.4442, 0.6352], ["O", 0.4468, 0.9748, 0.4878], ["O", 0.2733, 0.1976, 0.8851], ["O", 0.1087, 0.1415, 0.9822], ["Sc", 0.8288, 0.0237, 0.699], ["O", 0.1308, 0.925, 0.8896], ["O", 0.512, 0.1631, 0.86], ["Sc", 0.6373, 0.1402, 0.9024], ["Sc", 0.6473, 0.5861, 0.6319], ["O", 0.5058, 0.7956, 0.5395], ["Sc", 0.4304, 0.3203, 0.8848], ["O", 0.4686, 0.9886, 0.7944], ["O", 0.5619, 0.2426, 0.6195], ["O", 0.5439, 0.3831, 0.8387], ["Sc", 0.73, 0.3387, 0.817], ["O", 0.6944, 0.9892, 0.9451], ["O", 0.7853, 0.7761, 0.9079], ["Sc", 0.447, 0.5283, 0.7043], ["Sc", 0.9294, 0.1044, 0.8401], ["O", 0.3982, 0.9224, 0.873], ["Sc", 0.3581, 0.8105, 0.6579], ["Sc", 0.9813, 0.8267, 0.9079], ["Sc", 0.7299, 0.6163, 0.8795], ["O", 0.3597, 0.4358, 0.6326], ["O", 0.2687, 0.543, 0.7037], ["O", 0.9015, 0.3854, 0.7595], ["Sc", 0.6357, 0.6222, 0.5348], ["O", 0.3161, 0.2089, 0.5682], ["O", 0.1969, 0.5313, 0.9599], ["Sc", 0.8883, 0.371, 0.5335], ["O", 0.0801, 0.306, 0.5567], ["Sc", 0.0148, 0.2868, 0.6224], ["Sc", 0.1757, 0.1605, 0.7671], ["Sc", 0.6219, 0.8115, 0.7133], ["Sc", 0.1049, 0.0532, 0.6753], ["Sc", 0.5732, 0.2687, 0.6877], ["O", 0.816, 0.5652, 0.6527], ["O", 0.6279, 0.1213, 0.46], ["O", 0.7656, 0.2477, 0.8851], ["O", 0.0616, 0.6177, 0.579], ["Sc", 0.3378, 0.5872, 0.8272], ["O", 0.0297, 0.6935, 0.8695], ["O", 0.9636, 0.9307, 0.8157], ["O", 0.3748, 0.374, 0.9798], ["O", 0.9766, 0.5061, 0.4934], ["O", 0.2226, 0.2456, 0.4911], ["O", 0.8813, 0.8857, 0.4523], ["Sc", 0.1614, 0.5731, 0.9021], ["O", 0.195, 0.945, 0.6299], ["O", 0.737, 0.6646, 0.7335], ["Sc", 0.1309, 0.8051, 0.589], ["O", 0.4418, 0.5345, 0.7721], ["O", 0.284, 0.9145, 0.5483], ["Si", 0.3904, 0.8614, 0.5166], ["O", 0.2755, 0.6984, 0.8766], ["O", 0.2708, 0.9944, 0.9546], ["O", 0.3855, 0.3853, 0.4557], ["O", 0.7801, 0.1588, 0.8077], ["O", 0.9298, 0.3567, 0.6794], ["O", 0.0312, 0.716, 0.7842], ["O", 0.4291, 0.7796, 0.9589], ["O", 0.319, 0.7693, 0.4841], ["O", 0.0628, 0.7371, 0.9567], ["Sc", 0.3603, 0.076, 0.8385], ["O", 0.4449, 0.9383, 0.6188], ["Si", 0.9799, 0.3023, 0.7256], ["Sc", 0.4632, 0.3419, 0.7791], ["O", 0.3124, 0.2465, 0.8017], ["O", 0.5511, 0.552, 0.4832], ["Sc", 0.7838, 0.4886, 0.7154], ["O", 0.7986, 0.2815, 0.4883], ["O", 0.0549, 0.212, 0.8104], ["O", 0.6718, 0.443, 0.7674], ["O", 0.5623, 0.51, 0.5801], ["O", 0.1612, 0.2032, 0.6473], ["O", 0.8189, 0.4686, 0.8512], ["Sc", 0.6363, 0.0692, 0.7842], ["Sc", 0.8958, 0.3603, 0.9062], ["O", 0.2339, 0.0496, 0.7201], ["O", 0.8941, 0.8771, 0.9816], ["O", 0.8034, 0.5264, 0.5499], ["Sc", 0.9745, 0.5704, 0.8251], ["O", 0.2196, 0.9959, 0.8033], ["O", 0.1975, 0.7987, 0.7051], ["Sc", 0.3064, 0.8422, 0.9171], ["Sc", 0.5222, 0.8391, 0.8348], ["Sc", 0.6341, 0.6154, 0.7883], ["O", 0.293, 0.4272, 0.547], ["O", 0.0234, 0.2081, 0.8907], ["O", 0.5757, 0.2125, 0.754]]}, "structure_after_r2scan": {"lattice_angstrom": [[10.99, 0.0, 0.0], [0.0, 10.99, 0.0], [0.0, 0.0, 31.071]], "sites_fractional": [["Si", 0.9608, 0.9666, 0.4269], ["Si", 0.2831, 0.2858, 0.4409], ["Si", 0.0239, 0.5305, 0.4416], ["Si", 0.2391, 0.7229, 0.441], ["Si", 0.5119, 0.0249, 0.446], ["Si", 0.7209, 0.2257, 0.4459], ["Si", 0.4832, 0.4956, 0.4412], ["Si", 0.775, 0.7605, 0.4474], ["Ge", 0.1234, 0.3758, 0.4006], ["Si", 0.3815, 0.134, 0.3997], ["Ge", 0.1336, 0.8726, 0.3989], ["Si", 0.3754, 0.6247, 0.3954], ["Ge", 0.6242, 0.3749, 0.4013], ["Si", 0.865, 0.1329, 0.3984], ["Ge", 0.6178, 0.8674, 0.4063], ["Si", 0.8793, 0.6306, 0.3986], ["Si", 0.9994, 0.2502, 0.3547], ["Ge", 0.2559, 0.0074, 0.3544], ["Si", 0.9996, 0.7506, 0.3528], ["Ge", 0.2482, 0.4993, 0.3523], ["Si", 0.5028, 0.2531, 0.3534], ["Ge", 0.7438, 0.992, 0.3552], ["Si", 0.5004, 0.7514, 0.3544], ["Ge", 0.7525, 0.5005, 0.3549], ["Si", 0.1236, 0.1264, 0.3095], ["Si", 0.3764, 0.3736, 0.3095], ["Si", 0.1236, 0.6264, 0.3095], ["Si", 0.3764, 0.8736, 0.3095], ["Si", 0.6236, 0.1264, 0.3095], ["Si", 0.8764, 0.3736, 0.3095], ["Si", 0.6236, 0.6264, 0.3095], ["Si", 0.8764, 0.8736, 0.3095], ["Si", 0.9986, 0.0014, 0.2663], ["Si", 0.2514, 0.2486, 0.2663], ["Si", 0.9986, 0.5014, 0.2663], ["Si", 0.2514, 0.7486, 0.2663], ["Si", 0.4986, 0.0014, 0.2663], ["Si", 0.7514, 0.2486, 0.2663], ["Si", 0.4986, 0.5014, 0.2663], ["Si", 0.7514, 0.7486, 0.2663], ["Ge", 0.1236, 0.3736, 0.222], ["Si", 0.3764, 0.1264, 0.222], ["Ge", 0.1236, 0.8736, 0.222], ["Si", 0.3764, 0.6264, 0.222], ["Ge", 0.6236, 0.3736, 0.222], ["Si", 0.8764, 0.1264, 0.222], ["Ge", 0.6236, 0.8736, 0.222], ["Si", 0.8764, 0.6264, 0.222], ["Si", 0.9986, 0.2486, 0.1769], ["Ge", 0.2514, 0.0014, 0.1769], ["Si", 0.9986, 0.7486, 0.1769], ["Ge", 0.2514, 0.5014, 0.1769], ["Si", 0.4986, 0.2486, 0.1769], ["Ge", 0.7514, 0.0014, 0.1769], ["Si", 0.4986, 0.7486, 0.1769], ["Ge", 0.7514, 0.5014, 0.1769], ["Si", 0.1236, 0.1264, 0.1326], ["Si", 0.3764, 0.3736, 0.1326], ["Si", 0.1236, 0.6264, 0.1326], ["Si", 0.3764, 0.8736, 0.1326], ["Si", 0.6236, 0.1264, 0.1326], ["Si", 0.8764, 0.3736, 0.1326], ["Si", 0.6236, 0.6264, 0.1326], ["Si", 0.8764, 0.8736, 0.1326], ["Si", 0.9959, 0.0023, 0.0909], ["Si", 0.2518, 0.2486, 0.0904], ["Si", 0.9963, 0.5023, 0.0882], ["Si", 0.2533, 0.748, 0.0896], ["Si", 0.4984, 0.0013, 0.0872], ["Si", 0.7466, 0.252, 0.0871], ["Si", 0.5029, 0.4969, 0.0883], ["Si", 0.7499, 0.748, 0.0882], ["Ge", 0.1201, 0.3674, 0.0474], ["Si", 0.3781, 0.1352, 0.0431], ["Ge", 0.1229, 0.8756, 0.0484], ["Si", 0.378, 0.6231, 0.0463], ["Ge", 0.6235, 0.3741, 0.0378], ["Si", 0.8738, 0.126, 0.0456], ["Ge", 0.6112, 0.861, 0.0427], ["Si", 0.8765, 0.6289, 0.0415], ["Si", 0.007, 0.2364, 0.0023], ["Ge", 0.2245, 0.0259, 0.0042], ["Si", 0.989, 0.7749, 0.0022], ["Ge", 0.2606, 0.4835, 0.0046], ["Si", 0.4693, 0.2756, 0.9942], ["Ge", 0.766, 0.9725, 0.0039], ["Si", 0.502, 0.7205, 0.9958], ["Ge", 0.7332, 0.5271, 0.9921], ["O", 0.6485, 0.9452, 0.871], ["Sc", 0.827, 0.8645, 0.6034], ["O", 0.3864, 0.3134, 0.7084], ["O", 0.7038, 0.9232, 0.751], ["O", 0.6941, 0.1321, 0.6786], ["O", 0.1073, 0.2671, 0.7188], ["Sc", 0.2254, 0.3477, 0.6765], ["Sc", 0.2757, 0.051, 0.5958], ["O", 0.8808, 0.9741, 0.8952], ["O", 0.0255, 0.4286, 0.8744], ["O", 0.6784, 0.866, 0.6623], ["O", 0.9804, 0.5987, 0.6988], ["O", 0.2577, 0.711, 0.6151], ["O", 0.7568, 0.7013, 0.4949], ["O", 0.2744, 0.4249, 0.8676], ["O", 0.6102, 0.6317, 0.9783], ["Sc", 0.9262, 0.6436, 0.5307], ["O", 0.2416, 0.7182, 0.7831], ["Sc", 0.7349, 0.1505, 0.6147], ["Sc", 0.2286, 0.5395, 0.5966], ["O", 0.9434, 0.8175, 0.5554], ["Sc", 0.1314, 0.2954, 0.8449], ["Si", 0.2263, 0.3007, 0.5359], ["O", 0.6013, 0.4289, 0.6879], ["Sc", 0.1199, 0.0798, 0.9136], ["O", 0.5025, 0.755, 0.7808], ["O", 0.6783, 0.7255, 0.5906], ["O", 0.7777, 0.4996, 0.9382], ["O", 0.1383, 0.4973, 0.8003], ["O", 0.6896, 0.9891, 0.5866], ["O", 0.8936, 0.0074, 0.6381], ["O", 0.9371, 0.3128, 0.9671], ["O", 0.5152, 0.653, 0.6717], ["O", 0.5065, 0.2264, 0.9465], ["O", 0.9699, 0.746, 0.6351], ["Sc", 0.564, 0.8776, 0.6077], ["O", 0.4157, 0.853, 0.7064], ["Sc", 0.4519, 0.3577, 0.5856], ["Sc", 0.343, 0.8673, 0.763], ["Si", 0.751, 0.913, 0.9064], ["O", 0.5615, 0.6509, 0.8575], ["Sc", 0.1042, 0.8171, 0.8199], ["O", 0.1292, 0.6315, 0.4559], ["Sc", 0.8417, 0.7881, 0.7748], ["O", 0.9446, 0.106, 0.7211], ["Sc", 0.9492, 0.5528, 0.6273], ["O", 0.8582, 0.2455, 0.5787], ["O", 0.9144, 0.84, 0.7121], ["Si", 0.9993, 0.743, 0.6873], ["Sc", 0.1317, 0.6027, 0.7437], ["O", 0.7813, 0.6719, 0.8233], ["O", 0.0972, 0.4341, 0.6284], ["O", 0.437, 0.975, 0.4878], ["O", 0.2462, 0.1777, 0.883], ["O", 0.1049, 0.1355, 0.9812], ["Sc", 0.7955, 0.9893, 0.6959], ["O", 0.1192, 0.9065, 0.8845], ["O", 0.4854, 0.1473, 0.8639], ["Sc", 0.6133, 0.1251, 0.906], ["Sc", 0.6321, 0.5729, 0.6309], ["O", 0.4787, 0.7998, 0.5441], ["Sc", 0.4039, 0.3026, 0.8857], ["O", 0.465, 0.9781, 0.7981], ["O", 0.5683, 0.249, 0.6174], ["O", 0.5109, 0.3652, 0.8377], ["Sc", 0.6915, 0.3251, 0.8259], ["O", 0.699, 0.9906, 0.9492], ["O", 0.7801, 0.7703, 0.9126], ["Sc", 0.4262, 0.5085, 0.7003], ["Sc", 0.9144, 0.0822, 0.8355], ["O", 0.3831, 0.9003, 0.8729], ["Sc", 0.2847, 0.8397, 0.662], ["Sc", 0.9741, 0.8085, 0.9066], ["Sc", 0.7217, 0.6102, 0.8832], ["O", 0.3565, 0.4317, 0.6326], ["O", 0.2417, 0.5115, 0.7036], ["O", 0.8857, 0.3578, 0.7409], ["Sc", 0.5957, 0.651, 0.535], ["O", 0.3163, 0.2123, 0.5645], ["O", 0.1969, 0.5367, 0.9577], ["Sc", 0.8946, 0.3575, 0.5303], ["O", 0.0808, 0.302, 0.5469], ["Sc", 0.0194, 0.2702, 0.6103], ["Sc", 0.1612, 0.1194, 0.7614], ["Sc", 0.5883, 0.7865, 0.7134], ["Sc", 0.0702, 0.0433, 0.6701], ["Sc", 0.5584, 0.2533, 0.6861], ["O", 0.7918, 0.5316, 0.6537], ["O", 0.6196, 0.1216, 0.4601], ["O", 0.7296, 0.2472, 0.8914], ["O", 0.0791, 0.6197, 0.5675], ["Sc", 0.3034, 0.5677, 0.8193], ["O", 0.0163, 0.6734, 0.8684], ["O", 0.9443, 0.9103, 0.811], ["O", 0.3683, 0.377, 0.9808], ["O", 0.9618, 0.4964, 0.4872], ["O", 0.2298, 0.2437, 0.4871], ["O", 0.875, 0.8761, 0.4541], ["Sc", 0.1525, 0.5468, 0.8985], ["O", 0.1526, 0.9337, 0.6253], ["O", 0.7104, 0.6606, 0.7396], ["Sc", 0.1149, 0.7979, 0.5826], ["O", 0.4264, 0.51, 0.7697], ["O", 0.2603, 0.92, 0.5463], ["Si", 0.3715, 0.8677, 0.5171], ["O", 0.2608, 0.676, 0.8725], ["O", 0.2489, 0.9769, 0.9513], ["O", 0.3831, 0.3896, 0.4533], ["O", 0.7564, 0.1484, 0.8132], ["O", 0.9209, 0.2723, 0.6631], ["O", 0.9961, 0.6877, 0.7814], ["O", 0.4203, 0.7751, 0.9583], ["O", 0.3072, 0.7724, 0.4835], ["O", 0.0581, 0.7405, 0.9579], ["Sc", 0.3402, 0.0568, 0.8393], ["O", 0.4035, 0.9578, 0.6235], ["Si", 0.9563, 0.2561, 0.7137], ["Sc", 0.431, 0.3185, 0.7762], ["O", 0.2907, 0.2143, 0.7976], ["O", 0.5341, 0.567, 0.4819], ["Sc", 0.765, 0.4847, 0.7189], ["O", 0.7871, 0.2843, 0.4863], ["O", 0.0414, 0.1804, 0.8046], ["O", 0.679, 0.4408, 0.7762], ["O", 0.5539, 0.5108, 0.5754], ["O", 0.1589, 0.1731, 0.6341], ["O", 0.8001, 0.455, 0.8548], ["Sc", 0.6234, 0.0623, 0.7822], ["Sc", 0.8778, 0.3469, 0.9067], ["O", 0.2034, 0.0089, 0.7107], ["O", 0.8909, 0.879, 0.9852], ["O", 0.8584, 0.5132, 0.566], ["Sc", 0.9512, 0.5523, 0.8259], ["O", 0.2133, 0.9648, 0.7997], ["O", 0.1424, 0.7632, 0.699], ["Sc", 0.2864, 0.8182, 0.9158], ["Sc", 0.5207, 0.8287, 0.8418], ["Sc", 0.6059, 0.5997, 0.7926], ["O", 0.2906, 0.4316, 0.5458], ["O", 0.9993, 0.1913, 0.8854], ["O", 0.5612, 0.2087, 0.7545]]}, "definitions": "The barrier for holes is the channel's valence edge less the insulator's, and that for electrons is the insulator's conduction edge less the channel's. By our own rule, the glass's valence edge passes over one filled level for every 20 anions, which in oxides usually puts it 0.2 to 0.7 eV under the highest, and with nitrogen can put it further. Its conduction edge passes over up to as many empty levels that are spread over fewer than ten atoms.", "run_times": ["r²SCAN and HSE06 on the channel's crystal in our DFT code (8 atoms): 120 s on 16 vCPUs (Intel Xeon).", "melt, quench and vibrations of the glass with PET-MAD, 6 runs (107 atoms): 1,843 to 2,151 s each on 4 vCPUs (AMD EPYC).", "r²SCAN relaxation of the glass in our DFT code, 6 runs (107 atoms): 164 to 900 s each on 16 vCPUs (AMD EPYC, Intel Xeon).", "levels of the glass in our DFT code, once with HSE06 and twice with dielectric-dependent PBE0, 6 runs (107 atoms): 231 to 603 s each on 16 vCPUs (AMD EPYC, Intel Xeon).", "melt and quench of the insulator on the channel with PET-MAD, 10 runs (229 atoms): 1,013 to 1,483 s each on 16 vCPUs (AMD EPYC, Intel Xeon).", "r²SCAN relaxation of the stack in our DFT code, 10 runs (229 atoms): 141 to 618 s each on 16 vCPUs (AMD EPYC, Intel Xeon)."]}